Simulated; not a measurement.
{"formula": "Y2ZnGa", "space_group": "P4/mmm", "property": "plasma frequency and Fermi velocity", "method": {"name": "r²SCAN", "program": "The DFT code and BoltzTraP2 26.3.1", "known_error": "In our tests on 28 metals, its plasma frequencies missed the measured ones by 13% in the median and were mostly too high, most of all in the magnets Fe and FeSn, at 1.7 and 2.6 times the measured."}, "notes": ["BoltzTraP2 interpolated the bands from 210 irreducible k-points. The sums over the Fermi surface are at 300 K, without spin–orbit coupling. The plasma frequency is Drude's, unscreened. All electrons are taken to have one mean free path λ, which isn't calculated. Correlations that make electrons heavier are left out."], "caution": "The crystal's structure or ground state is in some doubt; see the notes after the results.", "structure": {"cell": {"a": 5.04, "c": 3.566}, "sites": [["Y", "2e", 0, 0.5, 0.5], ["Zn", "1a", 0, 0, 0], ["Ga", "1c", 0.5, 0.5, 0]], "relaxed_in": "r²SCAN", "starting_structure": "a calculated one from the Alexandria database"}, "values": {"plasma_frequency_eV": 4.19, "rms_fermi_velocity_1e5_m_per_s": 4.8, "resistivity_times_mean_free_path_1e-16_ohm_m2": 15.1, "lowest_plasma_frequency_eV": 4.16, "highest_plasma_frequency_eV": 4.23, "resistivity_times_mean_free_path_along_best_axis_1e-16_ohm_m2": 15.1, "resistivity_times_mean_free_path_along_worst_axis_1e-16_ohm_m2": 15.2}, "ground_state": {"method": "r²SCAN", "program": "dft", "energy_above_hull_meV_per_atom": 39, "magnetic_order": "none"}, "notes_on_the_results": {"notes": ["The plasma frequency is 4.16 eV in the ab plane and 4.23 along c, with a root mean square of 4.19. On their own k-mesh, these sums have 0.66 states per eV and atom at the Fermi level.", "The resistivity times λ is 15.1 × 10⁻¹⁶ Ω m² in the ab plane and 15.2 along c, with a harmonic mean of 15.1.", "The remaining notes are on the crystal's structure and ground state.", "Another structure of this formula, one from the Materials Project in space group Fm-3m, lies 9 meV per atom below the crystal."]}, "run_times": {"this_property": ["r²SCAN single point with band energies, 3 runs (4 atoms, 504 k-points): from 15 s (bands at 320 k-points) to 19 s (bands at 90 k-points) on 4 vCPUs (Intel Xeon), summing to 51 s.", "BoltzTraP2, band interpolation and Boltzmann transport, 2 runs (4 atoms, 4 bands): 6 s (90 irreducible k-points) and 7 s (210 irreducible k-points) on 4 vCPUs (AMD EPYC).", "Together these used 4.3 vCPU-minutes."]}}